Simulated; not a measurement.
{"formula": "TaIr", "space_group": "Pmma", "property": "relaxed structure and formation energy", "method": {"name": "r²SCAN", "program": "dft", "known_error": "On alloys and other crystals with few anions or none in our tests, it missed measured formation enthalpies by 0.05 eV per atom and volumes by 1.5% on average."}, "notes": ["A learned potential took the relaxation's first steps, and DFT finished it. No distortion of lower symmetry was looked for, except any that an order of spins or orbitals brings, so the crystal may be unstable against one.", "The values with spin–orbit coupling rest on a further run, with no atom moved. All the others leave it out.", "The hull is built from a list of measured and predicted phases of these elements, in the same method. Most of those were relaxed by a learned potential and then loosely by DFT, which in a few left the potential's cell as it was.", "In our tests the cohesive energies of 22 transition metals missed by 0.4 eV per atom on average, and a compound carries its elements' errors in proportion.", "The states at the Fermi level are averaged over about 0.1 eV.", "A label such as Ta1 counts that element's sites, in the structure's order.", "The formation energy is relative to bcc Ta and fcc Ir.", "A real form can lie above another if it is made at high pressure or temperature. DFT can also misrank two forms, as r²SCAN puts rutile above anatase, and hcp Co above bcc."], "structure": {"cell": {"a": 13.768, "b": 2.863, "c": 4.826}, "sites": [["Ta", "2e", 0.25, 0, 0.055], ["Ta", "4i", 0.0858, 0, 0.6756], ["Ir", "2f", 0.25, 0.5, 0.5439], ["Ir", "4j", 0.0819, 0.5, 0.1776]], "relaxed_in": "r²SCAN", "before_relaxation": {"source": "a measured one from the Crystallography Open Database", "space_group": "Pmma", "cell": {"a": 13.661, "b": 2.83, "c": 4.803}, "sites": [["Ta", "2e", 0.25, 0, 0.04], ["Ta", "4i", 0.083, 0, 0.68], ["Ir", "2f", 0.25, 0.5, 0.54], ["Ir", "4j", 0.083, 0.5, 0.18]]}}, "values": {"formation_energy_eV_per_atom": -0.642, "energy_above_hull_meV_per_atom": 10, "cohesive_energy_eV_per_atom": 8.18, "band_gap_eV": 0.0, "states_at_fermi_level_per_eV_per_atom": 0.7, "unenhanced_sommerfeld_coefficient_mJ_per_K2_per_mol_of_atoms": 1.65, "density_g_per_cm3": 19.54, "volume_Å3_per_atom": 15.85, "magnetic_order": "none", "formation_energy_with_spin_orbit_eV_per_atom": -0.648, "band_gap_with_spin_orbit_eV": 0.0, "states_at_fermi_level_with_spin_orbit_per_eV_per_atom": 0.74, "dimensions_of_bonding": 3, "is_polar": false, "nearest_neighbours_Å": {"Ta–Ir": 2.75}, "neighbours": {"Ta1": "8 Ir (2 at 2.76, 4 at 2.79 and 2 at 2.85 Å) and 4 Ta (2 at 2.86 and 2 at 2.91 Å) [anticuboctahedron]", "Ta2": "8 Ir (2 at 2.75, 2 at 2.80 and 4 at 2.81 Å) and 4 Ta (2 at 2.86 and 2 at 2.91 Å) [cuboctahedron]", "Ir1": "8 Ta (4 at 2.75, 2 at 2.76 and 2 at 2.85 Å) and 4 Ir (2 at 2.86 and 2 at 2.91 Å) [anticuboctahedron]", "Ir2": "8 Ta (2 at 2.79, 2 at 2.80 and 4 at 2.81 Å) and 4 Ir (1 at 2.83, 2 at 2.86 and 1 at 2.91 Å) [cuboctahedron]"}, "lowest_mixture_of_other_formulas": [{"formula": "TaIr2", "space_group": "I4_1/amd", "share_of_atoms": 0.6, "formation_energy_eV_per_atom": -0.723, "structure_is_from": "our own calculations"}, {"formula": "Ta3Ir", "space_group": "Pm-3n", "share_of_atoms": 0.4, "formation_energy_eV_per_atom": -0.542, "structure_is_by_analogy": true}], "energy_above_that_mixture_meV_per_atom": 9}, "measured": ["Measured at an unlisted temperature: a = 13.661 Å, b = 2.830 Å and c = 4.803 Å (Transactions of the Metallurgical Society of AIME 227, 1401, 1963; COD 1523600). The relaxed volume is 2.5% larger. In the measured cell, the relaxed fractional coordinates put every atom within 0.08 Å of its measured place.", "Measured: volume 15.47 Å³/atom (diffraction)."], "notes_on_the_results": {"notes": ["The crystal lies 10 meV per atom above another structure of this formula, one built by analogy in space group Cmcm. That structure has a formation energy of −0.652 eV per atom and 16.4 Å³ per atom, and is listed with 4 atoms in its primitive cell. On its own mesh of k-points, that structure's gap is zero in r²SCAN.", "The relaxed crystal is itself among the listed phases, one from the Materials Project, and the Materials Project or the COD lists a sample in its space group.", "No lower state came from starting with parallel or opposed spins."]}, "run_times": {"relaxation_and_ground_state": ["r²SCAN single point, 9 runs (12 atoms): from 19 s (200 k-points, light settings) to 4.2 min (168 k-points, spin-polarised, light settings) on 4 vCPUs (Intel Xeon), summing to 16 min.", "r²SCAN single point, 3 runs: from 8 s (12 atoms, 480 k-points) to 28 s (24 atoms, 100 k-points, spin-polarised, light settings) on 16 vCPUs (AMD EPYC), summing to 59 s.", "r²SCAN relaxation (12 atoms, 200 k-points, 6 steps): 32 s on 16 vCPUs (AMD EPYC).", "r²SCAN single point with band energies (12 atoms, 224 k-points, bands at 224 k-points): 27 s on 16 vCPUs (Intel Xeon).", "r²SCAN single point with density of states (12 atoms, 120 k-points, 960-point k-mesh for the density of states): 12 s on 16 vCPUs (AMD EPYC).", "r²SCAN+SOC single point with density of states (12 atoms, 120 k-points, 960-point k-mesh for the density of states): 2.8 min on 16 vCPUs (AMD EPYC).", "Together these used 2.4 vCPU-hours."]}}